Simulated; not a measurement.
{"subject": "Diffusion of one Mn adatom at a B step (with a triangular microfacet) of Mg(0001)", "series": ["Adatoms at a B step (with a triangular microfacet) of Mg(0001), in which the adatom changes", "Mn adatoms at a B step (with a triangular microfacet) of metals' close-packed faces, in which the substrate's metal changes"], "substrate": "The cell has Mg₁₀₈ and one adatom, in 9.53 × 22.60 Å at 90°, and is 26.6 Å high. It was cut from the hcp crystal (a = 3.177 Å in r²SCAN+rVV10, and r²SCAN+rVV10's c/a of 1.618), with close-packed rows along x, and its lowest 54 atoms are held. The slab is the vicinal (1 0 -1 8) face, whose straight steps have no kinks and lie only four or five rows apart. The clean slab was relaxed in each semilocal method, also from one random shake, which found nothing lower by over 0.02 eV. No other reconstruction was tried, whatever the real face does.", "method": {"r²SCAN+rVV10": "Plane-wave PAW in the DFT code, with a cutoff of 510 eV (the middle of a smooth one), 4 × 2 k-points shifted off Γ, Gaussian smearing of 0.15 eV extrapolated to zero, and a dipole correction. Spin is collinear, with a free moment. Each site and saddle is converged to 0.03 eV/Å on DFT's own forces, and each saddle's DFT curvature along its path is negative or nearly zero, unless a doubt says otherwise. Forces had an SCF tolerance of 1e-6 eV an atom, which is looser than the default. Each energy had the default, and the program's search for lower electronic states.", "PBEsol": "Converged in the same way at its own lattice constant (-0.0%), with a cutoff of 420 eV. Its points began at r²SCAN+rVV10's, and it had no search of its own for other sites or paths.", "RPBE": "Converged in the same way at its own lattice constant (+1.7%), with a cutoff of 420 eV. Its points began at r²SCAN+rVV10's, and it had no search of its own for other sites or paths.", "search": "The learned potential PET-OMat-S v1.0.0, corrected to this case's 81 r²SCAN+rVV10 points, proposed the structures. From 23 unlike places it found 7 sites and traced 6 paths between sites, and 4 exchanges with one surface atom, of which DFT followed the lowest if it came within about 0.6 eV of the hops. Every energy here is DFT's, but which sites a saddle joins, and the stability of each point in other directions, rest on that corrected potential.", "left_out": "The energies have no zero-point or thermal part, and no spin–orbit coupling. The cell is neutral, and the surface has no defects but those named."}, "known_errors": ["Against 5 measured barriers along steps, r²SCAN+rVV10's median error is 35% (0.27 eV), and against 10 measured Ehrlich–Schwoebel barriers it is 0.15 eV (120% of their mean size), with 0.68 eV the worst. PBEsol's are 39% and 136%, and RPBE's 30% and 98%. Always guessing the median measured value would err by 18% and 0.05 eV (44%), so both miss our marks. It was noticed afterwards that one measured descent probably counts from a trap at the step's brink. Counted so, r²SCAN+rVV10's median error falls to 0.10 eV (85%), which still misses. Real steps have kinks, at which descent can be easier. On flat faces, mostly of metals, r²SCAN+rVV10's barriers have a median error of 26% against 87 measurements, which misses our mark of 20%.", "Against 26 measured adsorption energies of metal atoms, nearly all on metals, r²SCAN+rVV10's median error is 26% (0.53 eV; always guessing the measured median gives 15%), and it binds too strongly in 21. That misses our mark of 10%.", "A harder search from other starts, begun on another potential, was made for 7 random cases of this sort (1 slower one had not ended, and may do worse). It changed none of 27 barriers by over 0.03 eV, and 1 more had a value in only one of the searches. Rearranged structures are only met by chance, and it met one over 0.1 eV below the usual search's lowest in none of those cases.", "In 4 random cases at steps, one more layer with a finer k-mesh and more vacuum changed barriers by a mean of 0.02 eV (4% of their mean size) and at most 0.05 eV, and adsorption energies by a mean of 0.01 eV (1% or less of their mean size) and at most 0.01 eV. It changed one case's Ehrlich–Schwoebel barriers by more, from +0.09 to -0.06 eV by a hop, and from -0.07 to -0.16 by exchange. Wider terraces weren't tried. "], "meanings": "An adsorption energy is from the clean slab and the free atom, and is negative where the atom binds. The terrace's hop runs along the step, between the first and second rows behind the edge's own. A barrier for descending counts from the lowest site at the brink, or from the terrace's if the brink has none. An Ehrlich–Schwoebel barrier is the descent's saddle less that of the terrace's hop. In an exchange the adatom takes the place of an atom of the edge, and pushes it out to the step's foot. Exchange on the terrace and along the foot isn't covered, though on some (100) faces it is the terrace's easier move.", "energies_eV": {"barrier for hopping on the terrace": {"r²SCAN+rVV10": 0.019, "PBEsol": 0.023, "RPBE": 0.012}, "barrier for hopping along the step's foot": {"r²SCAN+rVV10": 0.171, "PBEsol": 0.188, "RPBE": 0.177}, "barrier for descending by a hop": {"r²SCAN+rVV10": 0.257, "PBEsol": 0.297, "RPBE": 0.156}, "Ehrlich–Schwoebel barrier, by a hop": {"r²SCAN+rVV10": 0.238, "PBEsol": 0.274, "RPBE": 0.144}, "barrier for descending by exchange": {"r²SCAN+rVV10": 0.014, "PBEsol": 0.023, "RPBE": 0.014}, "Ehrlich–Schwoebel barrier, by exchange": {"r²SCAN+rVV10": -0.006, "PBEsol": 0.0, "RPBE": 0.002}, "energy at the step's foot, from the terrace": {"r²SCAN+rVV10": -0.815, "PBEsol": -0.871, "RPBE": -0.738}, "adsorption energy at the step's foot": {"r²SCAN+rVV10": -2.258, "PBEsol": -2.542, "RPBE": -1.911}}, "agreement_between_methods": ["The barrier for hopping along the step's foot spans 0.017 eV among these 3 methods, or 10% of their mean size.", "The adsorption energy at the step's foot spans 0.631 eV among these 3 methods, or 28% of their mean size.", "Of descent by a hop and descent by exchange, descent by exchange is lower in r²SCAN+rVV10, PBEsol and RPBE."], "rates_per_second": {"about": "At 25, 100, 250 and 400 °C, for crossing one copy of that saddle from the site that its barrier counts from, by transition-state theory with no tunnelling or recrossing. Every method takes r²SCAN+rVV10's prefactors, which treat the adatom alone, on a held slab, as a quantum harmonic oscillator. The prefactors haven't been checked against measurements, and an error of 0.1 eV in a barrier changes a rate 49-fold at 25 °C and 5.6-fold at 400 °C.", "hopping on the terrace": {"prefactor": "1.0e12, 1.0e12, 1.0e12, 1.0e12 (from vibrations of 0.8, 2.4 and 3.5 THz at the site, and 2.0 and 3.3 THz across the saddle)", "note": "The barrier is under 3 kT from 25 °C in r²SCAN+rVV10, PBEsol and RPBE. The motion is then no longer by separate hops, and the rate is only a scale.", "r²SCAN+rVV10": "4.9e11, 5.7e11, 6.8e11, 7.4e11", "PBEsol": "4.2e11, 5.1e11, 6.2e11, 7.0e11", "RPBE": "6.5e11, 7.1e11, 7.9e11, 8.4e11", "fastest_over_slowest": "1.5, 1.4, 1.3, 1.2"}, "hopping along the step's foot": {"prefactor": "1.9e12, 1.9e12, 1.9e12, 1.9e12 (from vibrations of 2.1, 3.5 and 3.6 THz at the site, and 3.3 and 4.3 THz across the saddle)", "note": "The barrier is under 3 kT from 400 °C in r²SCAN+rVV10. The motion is then no longer by separate hops, and the rate is only a scale.", "r²SCAN+rVV10": "2.5e9, 9.4e9, 4.3e10, 1.0e11", "PBEsol": "1.3e9, 5.5e9, 3.0e10, 7.5e10", "RPBE": "2.0e9, 7.8e9, 3.8e10, 9.1e10", "fastest_over_slowest": "1.9, 1.7, 1.5, 1.3"}, "descending by a hop": {"prefactor": "8.9e11, 8.9e11, 8.9e11, 8.9e11 (from vibrations of 0.8, 2.4 and 3.5 THz at the site, and 2.4 and 3.3 THz across the saddle)", "note": "The barrier is under 3 kT from 400 °C in RPBE. The motion is then no longer by separate hops, and the rate is only a scale.", "r²SCAN+rVV10": "4.0e7, 3.0e8, 3.0e9, 1.1e10", "PBEsol": "8.5e6, 8.6e7, 1.2e9, 5.3e9", "RPBE": "2.0e9, 6.9e9, 2.8e10, 6.0e10", "fastest_over_slowest": "2.4e2, 80, 23, 11"}, "descending by exchange": {"prefactor": "1.0e12, 1.0e12, 1.0e12, 1.0e12 (assumed to be that for hopping on the terrace, so these rates may be tenfold off or more)", "note": "The barrier is under 3 kT from 25 °C in r²SCAN+rVV10, PBEsol and RPBE. The motion is then no longer by separate hops, and the rate is only a scale.", "r²SCAN+rVV10": "6.0e11, 6.7e11, 7.6e11, 8.1e11", "PBEsol": "4.2e11, 5.1e11, 6.2e11, 7.0e11", "RPBE": "6.0e11, 6.7e11, 7.6e11, 8.1e11", "fastest_over_slowest": "1.4, 1.3, 1.2, 1.2"}}, "sites_and_saddles_in_r²SCAN+rVV10": {"terrace site": {"nearest_neighbours_A": "2 Mg at 2.81, 1 Mg at 3.16", "distance_beyond_the_edge's_row_A": -5.63, "height_over_the_edge's_row_A": 2.13, "most_displaced_atom_of_the_slab": "Mg, by 0.19 Å", "adatom's_Hirshfeld_moment_muB": 5.04, "cell's_moment_muB": 5.05, "change_in_the_work_function_eV": -0.08, "atoms_around_the_adatom_A": "Mn 0.00 0.00 0.00; Mg 1.68 0.72 -2.14; Mg -1.68 0.72 -2.14; Mg 0.00 -1.94 -2.50; Mg 0.00 3.22 -1.25; Mg 3.18 -2.00 -2.55; Mg -3.18 -2.00 -2.55"}, "saddle on the terrace": {"energy_over_the_terrace_site_eV": 0.019, "nearest_neighbours_A": "1 Mg at 2.85, 1 Mg at 2.86, 1 Mg at 3.00", "distance_beyond_the_edge's_row_A": -4.34, "height_over_the_edge's_row_A": 2.17, "most_displaced_atom_of_the_slab": "Mg, by 0.15 Å", "adatom's_Hirshfeld_moment_muB": 5.05, "cell's_moment_muB": 5.05, "change_in_the_work_function_eV": -0.09, "adatom's_rough_share_of_the_motion_along_the_path": 0.82, "atoms_around_the_adatom_A": "Mn 0.00 0.00 0.00; Mg -0.29 2.20 -1.79; Mg 1.39 -0.59 -2.43; Mg -1.84 -0.56 -2.31; Mg 2.86 2.05 -1.61; Mg -0.24 -3.22 -2.87; Mg -3.44 2.09 -1.64"}, "saddle of the descent by a hop": {"energy_over_the_terrace_site_eV": 0.257, "nearest_neighbours_A": "2 Mg at 2.83", "distance_beyond_the_edge's_row_A": 0.95, "height_over_the_edge's_row_A": 2.01, "most_displaced_atom_of_the_slab": "Mg, by 0.11 Å", "adatom's_Hirshfeld_moment_muB": 5.01, "cell's_moment_muB": 5.06, "change_in_the_work_function_eV": -0.16, "adatom's_rough_share_of_the_motion_along_the_path": 0.95, "atoms_around_the_adatom_A": "Mn 0.00 0.00 0.00; Mg 1.67 -0.45 -2.24; Mg -1.67 -0.45 -2.24; Mg 0.00 -3.09 -2.71; Mg 0.00 1.07 -4.40; Mg 3.18 -3.13 -2.73; Mg -3.18 -3.13 -2.73; Mg 4.76 -0.46 -2.19"}, "saddle of the descent by exchange": {"energy_over_the_terrace_site_eV": 0.014, "nearest_neighbours_A": "1 Mg at 2.85, 1 Mg at 2.86, 1 Mg at 3.00", "distance_beyond_the_edge's_row_A": -3.76, "height_over_the_edge's_row_A": 2.16, "most_displaced_atom_of_the_slab": "Mg, by 0.16 Å", "adatom's_Hirshfeld_moment_muB": 5.07, "cell's_moment_muB": 5.12, "change_in_the_work_function_eV": -0.09, "adatom's_rough_share_of_the_motion_along_the_path": 0.79, "atoms_around_the_adatom_A": "Mn 0.00 0.00 0.00; Mg -0.30 -1.19 -2.57; Mg 1.37 1.60 -1.92; Mg -1.85 1.52 -1.81; Mg 2.84 -1.14 -2.33; Mg -0.27 4.13 -1.19"}, "site at the step's foot": {"energy_over_the_terrace_site_eV": -0.815, "nearest_neighbours_A": "1 Mg at 2.82, 1 Mg at 2.95, 1 Mg at 2.96, 2 Mg at 2.97", "distance_beyond_the_edge's_row_A": 2.49, "height_over_the_edge's_row_A": -0.3, "most_displaced_atom_of_the_slab": "Mg, by 0.18 Å", "adatom's_Hirshfeld_moment_muB": 4.82, "cell's_moment_muB": 4.87, "change_in_the_work_function_eV": 0.0, "atoms_around_the_adatom_A": "Mn 0.00 0.00 0.00; Mg 0.00 -1.00 -2.64; Mg 1.55 -2.50 -0.22; Mg -1.56 -2.50 -0.22; Mg -1.58 1.70 -1.86; Mg 1.57 1.70 -1.86; Mg 3.15 -0.94 -2.41; Mg -3.15 -0.94 -2.42"}, "saddle along the step's foot": {"energy_over_the_terrace_site_eV": -0.643, "nearest_neighbours_A": "1 Mg at 2.75, 1 Mg at 2.76, 2 Mg at 3.01", "distance_beyond_the_edge's_row_A": 2.45, "height_over_the_edge's_row_A": -0.35, "most_displaced_atom_of_the_slab": "Mg, by 0.31 Å", "adatom's_Hirshfeld_moment_muB": 4.81, "cell's_moment_muB": 4.8, "change_in_the_work_function_eV": -0.02, "adatom's_rough_share_of_the_motion_along_the_path": 0.81, "atoms_around_the_adatom_A": "Mn 0.00 0.00 0.00; Mg 0.00 -2.74 -0.11; Mg 0.00 1.89 -2.02; Mg 1.55 -0.93 -2.40; Mg -1.55 -0.93 -2.40; Mg -3.13 1.67 -1.68; Mg 3.13 1.67 -1.68; Mg 3.12 -2.41 -0.18; Mg -3.12 -2.41 -0.18"}}, "clean_surface": {"work_function_eV": {"r²SCAN+rVV10": 3.8, "PBEsol": 3.73, "RPBE": 3.61}}, "free_atom": {"moment_muB": {"r²SCAN+rVV10": 5.0, "PBEsol": 5.0, "RPBE": 5.0}}, "run_times": ["r²SCAN+rVV10 relaxation of a bulk metal in the DFT code (2 atoms): 15 s on 8 vCPUs (AMD EPYC).", "r²SCAN+rVV10 relaxation of a clean slab (108 atoms): 522 s on 16 vCPUs (AMD EPYC).", "search for sites and paths on the learned potential PET-OMat-S v1.0.0 (109 atoms): 232 s on 8 vCPUs (AMD EPYC).", "r²SCAN+rVV10 single points that steer the search in the DFT code, 13 runs (109 atoms): 20 to 24 s each on one H100.", "search for sites and paths on the learned potential PET-OMat-S v1.0.0, corrected to the DFT points so far, 8 runs (109 atoms): 390 to 659 s each on 8 vCPUs (AMD EPYC, Intel Xeon).", "r²SCAN+rVV10 points that settle a minimum, and its search for lower states, in the DFT code, 6 runs (109 atoms): 39 to 99 s each on one H100.", "r²SCAN+rVV10 points that settle a saddle, and its search for lower states, in the DFT code, 11 runs (109 atoms): 50 to 131 s each on one H100.", "r²SCAN+rVV10 single point of a clean slab, with the search for lower states, in the DFT code (108 atoms): 28 s on one H100.", "r²SCAN+rVV10 states of a free atom in the DFT code (1 atoms): 39 s on 8 vCPUs (AMD EPYC).", "r²SCAN+rVV10 single points for the adatom's vibrations in the DFT code, 5 runs (109 atoms): 46 to 62 s each on one H100.", "PBEsol relaxation of a bulk metal in the DFT code (2 atoms): 7 s on 8 vCPUs (AMD EPYC).", "PBEsol relaxation of a clean slab, 2 runs (108 atoms): 67 to 362 s each on 16 vCPUs (AMD EPYC 9755, Intel Xeon Platinum 8488C).", "PBEsol single point of a clean slab, with the search for lower states, in the DFT code (108 atoms): 469 s on 16 vCPUs (AMD EPYC 9755).", "PBEsol states of a free atom in the DFT code (1 atoms): 10 s on 8 vCPUs (AMD EPYC).", "PBEsol points that settle a minimum, and its search for lower states, in the DFT code, 2 runs (109 atoms): 32 to 43 s each on one H100.", "PBEsol points that settle a saddle, and its search for lower states, in the DFT code, 4 runs (109 atoms): 35 to 45 s each on one H100.", "RPBE relaxation of a bulk metal in the DFT code (2 atoms): 7 s on 8 vCPUs (AMD EPYC).", "RPBE relaxation of a clean slab, 2 runs (108 atoms): 47 to 486 s each on 16 vCPUs (AMD EPYC 9755, Intel Xeon Platinum 8488C).", "RPBE single point of a clean slab, with the search for lower states, in the DFT code (108 atoms): 495 s on 16 vCPUs (AMD EPYC 9755).", "RPBE states of a free atom in the DFT code (1 atoms): 13 s on 8 vCPUs (AMD EPYC).", "RPBE points that settle a minimum, and its search for lower states, in the DFT code, 2 runs (109 atoms): 28 to 41 s each on one H100.", "RPBE points that settle a saddle, and its search for lower states, in the DFT code, 4 runs (109 atoms): 32 to 88 s each on one H100."]}